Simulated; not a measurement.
{"formula": "DyBi2O4I", "space_group": "P4/mmm", "property": "point defect", "of": {"defect": "N on O's site"}, "method": {"name": "DD-RSH-CAM supercell at one k-point, with the atoms held where r²SCAN left them after a search in PBEsol, and corrected for its size", "program": "VASP 6.6.1, with our DFT code for the band gap and the permittivities, and pydefect 0.10.1 for the correction", "known_error": "Four deep acceptors' levels were 0.4 to 1.2 eV deeper than measured."}, "notes": ["Charges from +3 to −1 were calculated, in a supercell of 64 atoms whose images lie 11.1 Å apart. There, at one mean-value k-point, away from Γ, VASP relaxed 17 defect structures with PBEsol, and then, with r²SCAN, the best at each charge that the defect held. A relaxation stops, often at its first step in the second functional, once it is predicted to gain under 4 meV more in the first or 8 meV in the second, and that gain is counted. One that runs out of steps may have up to 50 meV left. The size correction (after Kumagai and Oba) uses a static permittivity of 18 to 29 by axis.", "Each charge's spin was chosen at a k-point that splits degenerate levels, and in PBEsol unless another came close there, so a higher one may be the true one. Only the nearest neighbours are listed, so longer bonds may be left out.", "In our tests on nine oxides of Zn, Cd or main-group metals, DD-RSH-CAM's gap was always wider than the measured one, by 0.7 eV on average. So this gap may be too wide, and levels may lie nearer one edge or both than is given.", "The remaining notes are on the crystal's structure and ground state.", "Dy is calculated as trivalent, with its 4f electrons held in the core, so their moment and levels are left out. Its PAW file is pslibrary's, regenerated with an added f projector that was set by agreement with VASP.", "The gap in r²SCAN is typically 20 to 30% too narrow, by our tests.", "With spin–orbit coupling a gap in r²SCAN is usually too narrow, so it needn't be nearer the real one than the gap without.", "The ground state's values with spin–orbit coupling are our DFT code's without it, plus the changes that VASP finds in r²SCAN, since our DFT code can't add it with our PAW files that hold 4f electrons in the core."], "caution": "Some of these results are doubtful; see the notes after them.", "structure": {"cell": {"a": 3.907, "c": 9.677}, "sites": [["Dy", "1a", 0, 0, 0], ["Bi", "2h", 0.5, 0.5, 0.2543], ["O", "4i", 0, 0.5, 0.1414], ["I", "1b", 0, 0, 0.5]], "relaxed_in": "r²SCAN", "starting_structure": "a measured one from the Crystallography Open Database"}, "values": {"host_band_gap_eV": 2.6, "stable_charges": null, "transition_levels": [{"charges": "+3/+2", "above_valence_band_eV": 0.69, "below_conduction_band_eV": 1.91}, {"charges": "+2/+1", "above_valence_band_eV": null, "below_conduction_band_eV": null}, {"charges": "+1/-1", "above_valence_band_eV": null, "below_conduction_band_eV": null}]}, "ground_state": {"method": "r²SCAN", "program": "our DFT code", "energy_above_hull_meV_per_atom": 0, "magnetic_order_without_4f_moments": "none"}, "notes_on_the_results": {"notes": ["VASP then ran DD-RSH-CAM on six of the defect's structures and on the perfect cell, with the atoms held. Those are the states that were stable in r²SCAN or might become so, and the hybrid hasn't tested any other charge. The valence-band top is the perfect cell's highest level, moved by r²SCAN's step from its k-point to the true top, and the gap of 2.6 eV is DD-RSH-CAM's by our DFT code. These values leave out spin–orbit coupling, which narrows the ground state's gap by 0.36 eV. The 4f electrons of Dy are held in the core, so any band edge, level or trapping that they would bring is left out. DD-RSH-CAM's share of exact exchange falls from 100% at short range to 17% at long range, which is the inverse of the crystal's electronic permittivity, and is half way between at 0.4 Å.", "The study in r²SCAN has these doubts. The closed shell at a charge of +1 came out unstable beside a stable open one, from whose structure it wasn't started. So a lower form or spin of it may have been missed, and its energy and levels aren't settled. That charge may be the lowest in mid-gap, so the energy there isn't settled. The hybrid ran only on its structures, so a level beside a charge of +1 isn't settled here either.", "As the Fermi level rises through the gap, the defect's charge seems to go from +3 to +2, then +1, then −1. (+3/+2) lies 0.69 eV above the valence-band top and 1.91 eV below the conduction-band bottom. (+2/+1) isn't settled, and came out 1.05 eV above the valence-band top and 1.54 eV below the conduction-band bottom. (+1/−1) isn't settled, and came out 1.06 eV above the valence-band top and 1.53 eV below the conduction-band bottom. It takes more than one electron at once, but there the charge 0 lies 0.09 eV higher, so near that a negative U isn't shown.", "Counting from the valence-band top, the study from r²SCAN's energies, in HSE06's gap of 2.2 eV, has (+3/+2) at 0.40 eV; (+2/0) unsettled at 0.59 eV; (0/−1) at 0.92 eV. That puts (+3/+2) 1.77 eV and (0/−1) 1.25 eV below HSE06's conduction-band bottom. That study's energy at a charge of 0 isn't plain r²SCAN's, whose self-interaction tends to spread a carrier. The trapped hole's energy is taken from its orbital, as calculated in the same structure without that carrier. Not all of that study's levels are settled.", "At a charge of −1, it has 2 Bi at 2.16 Å and 2 Dy at 2.35 Å, where O had 2 Bi at 2.24 Å and 2 Dy at 2.39 Å. At a charge of +1, it has 1 O at 1.51 Å, 2 Bi at 2.31 Å and 2 Dy at 2.40 Å, where O had 2 Bi at 2.24 Å and 2 Dy at 2.39 Å, and lies 0.4 Å off the site, and one O atom has moved 0.9 Å towards the defect's site. At a charge of +2, with one unpaired electron and 62% of the atoms' spin on one N, it has 1 O at 1.36 Å and 2 Bi at 2.30 Å, where O had 2 Bi at 2.24 Å and 2 Dy at 2.39 Å (of which 2 Dy are now 2.69 Å away), and one O atom has moved 1.5 Å towards the defect's site. At a charge of +3, with two unpaired electrons and 82% of the atoms' spin on one N and one O, it has 1 O at 1.29 Å, where O had 2 Bi at 2.24 Å and 2 Dy at 2.39 Å (of which 2 Dy are now 2.68 Å away and 2 Bi are now 2.48 Å away), and one O atom has moved 1.5 Å towards the defect's site.", "At a charge of +3, DD-RSH-CAM leaves a force of 2.2 eV/Å, net of any in the perfect cell, on an atom, so that state might gain up to some tenths of an eV by relaxing. With self-interaction taken out, the study in r²SCAN traps a hole 0.92 eV from the valence-band top, at a charge of 0. Methods can differ by half an eV or more on such a carrier, even on one structure.", "The remaining notes are on the crystal's structure and ground state.", "The ground state's band edges weren't searched for again with spin–orbit coupling, so its gap with that may be too wide."]}, "run_times": {"this_property": ["Our DFT code, r²SCAN DFPT permittivity and Born charges with their ground state (8 atoms, 100 k-points, 400-point k-mesh for the field's response in a reduced basis, 864-point k-mesh for the sum of the electric susceptibility): 2.3 min on 4 vCPUs (AMD EPYC).", "Our DFT code, RPA@r²SCAN dielectric matrix at one q-point with its ground state (8 atoms, 4 k-points, 1,326 empty bands, 150 eV screening cutoff): 19 s on 16 vCPUs (AMD EPYC).", "Our DFT code, DD-RSH-CAM single point (8 atoms, 64 k-points): 25 s on 16 vCPUs (AMD EPYC).", "Our DFT code, DD-RSH-CAM's screened stand-in single point with band energies (8 atoms, 64 k-points, bands at 1 k-point): 40 s on 16 vCPUs (AMD EPYC).", "Our DFT code, r²SCAN single point, 2 runs (8 atoms): 6 s (64 k-points) and 8 s (256 k-points) on 4 vCPUs (AMD EPYC).", "Our DFT code, HSE06 single point with band energies (8 atoms, 64 k-points, bands at 1 k-point): 21 s on 16 vCPUs (AMD EPYC).", "Our DFT code, r²SCAN single point with band energies (8 atoms, 128 k-points, bands at 4 k-points): 7 s on 4 vCPUs (AMD EPYC).", "Our DFT code, r²SCAN DFPT Γ-point phonons, permittivity and Born charges with their ground state (8 atoms, 100 k-points, 400-point k-mesh for the field's response in a reduced basis, 864-point k-mesh for the sum of the electric susceptibility): 1.9 min on 16 vCPUs (AMD EPYC).", "pydefect, finite-size charge corrections, 29 runs: 2 to 4 s each on 4 vCPUs, summing to 73 s.", "Its runs, timed or not, include those on the perfect crystal, and the semilocal search for the defect's structures."]}}